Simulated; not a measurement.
{"formula": "FePd2Pt", "space_group": "P4/mmm", "property": "band gap", "method": {"name": "HSE06, without phonons or spin–orbit coupling", "program": "dft", "known_error": "In our tests HSE06 closed several narrow gaps, of up to 0.3 eV, and an optical one of 0.75 eV. A zero can also be false where the real crystal has a lower symmetry."}, "notes": ["The remaining notes are on the crystal's structure and ground state.", "r²SCAN puts the magnetic metals Cr, Fe and Co too low in energy beside many of their compounds, so one that has been made can seem unstable, most of all where that element is among its competing phases.", "r²SCAN can give a metal moments that are too large, or that the real one lacks, and can choose the wrong order."], "caution": "The crystal's structure or ground state is in some doubt; see the notes after the results.", "values": {"band_gap_eV": 0.0}, "structure": {"cell": {"a": 2.731, "c": 7.734}, "sites": [["Fe", "1a", 0, 0, 0], ["Pd", "2h", 0.5, 0.5, 0.2328], ["Pt", "1b", 0, 0, 0.5]], "relaxed_in": "r²SCAN", "starting_structure": "a calculated one from the Alexandria database"}, "ground_state": {"method": "r²SCAN", "program": "dft", "energy_above_hull_meV_per_atom": 77, "band_gap_eV": 0.0, "band_gap_with_spin_orbit_eV": 0.0, "magnetic_order": "ferromagnetic", "kind_of_order_is_decided_in_this_method": false}, "notes_on_the_results": {"notes": ["Neither spin has a gap at the Fermi level in HSE06.", "The remaining notes are on the crystal's structure and ground state.", "The magnetic order is undecided, since the lowest states are too close to rank with confidence."]}, "run_times": {"this_property": ["HSE06 single point with band energies (4 atoms, 288 k-points, bands at 9 k-points, spin-polarised): 29 s on 16 vCPUs (Intel Xeon).", "HSE06 single point (4 atoms, 288 k-points, spin-polarised): 20 s on 16 vCPUs (Intel Xeon).", "Together these used 13 vCPU-minutes."]}}